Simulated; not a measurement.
{"material": "amorphous Ba₀.₈Ga₀.₂O₀.₉₄N₀.₁ on GaN", "family": "amorphous insulators on GaN and silicon carbide", "design": {"channel": "GaN", "host": "Ba", "guest": "Ga", "share": 0.2, "nitrogen": 0.1}, "what": "one periodic stack of amorphous Ba₀.₈Ga₀.₂O₀.₉₄N₀.₁ and GaN(0001), with two interfaces", "formula": "Ba40Ga130H18N126O55", "method": "Quenched from the melt with the learned potential PET-MAD, and partly relaxed in r²SCAN with the channel's inner planes held. The barriers use this stack's line-up, HSE06 edges for the channel, and dielectric-dependent PBE0 edges for the vibrating glass. The channel is two mirrored halves, whose backs are capped with hydrogen and face each other across a gap.", "check_against_measurements": {"summary": "Barriers for holes were compared with 18 photoemission values from three groups, mostly of simple oxides on GaN. A change of insulator within one group's values was 0.63 eV off, against 1.03 eV for predicting no change, but among the metal oxides alone it was hardly better than predicting no change. Barriers for electrons failed the same check (1.6 eV off, no better than no change), and oxynitrides, the interface's own dipole and the other properties are unchecked.", "properties": {"barrier for holes": {"bar": "missed, with an error in a change of 0.63 eV, where 0.5 was allowed and predicting no change gives 1.03", "least_change_taken_as_resolved": "0.65 eV"}}, "failed": {"barrier for electrons": "an error in a change of 1.63 eV, against a bar of 0.50 and 1.60 for predicting no change"}}, "known_limit": "Against 12 measured cases on GaN and SiC, ten of this method's conduction edges were within about 0.8 eV, as often high as low. MgO's was about 3 eV too low, and that of an oxide of Al and Ti 1.5 eV too high. So a change in the barrier for electrons between insulators was no better than predicting none.", "caveats": ["By our own rule, a cell is partly crystallised if its cations' strongest Bragg peak is over half a perfect crystal's. Glassy ones have 0.15 to 0.4 of it, and some lie between.", "The hybrid's gaps of these glasses can miss those of real films by about 2 eV either way. Silica's is 9.9 eV against a measured 8.9 (Afanas'ev and Stesmans, 2000), and MgO's barriers on GaN are 2.3 eV for holes and 0.1 for electrons, against a measured 1.2 and 2.8 (Supardan and colleagues, 2019)."], "quench_ps": 13.8, "partly_crystallised": false, "strongest_bragg_peak_of_the_cations": 0.239, "barriers_ev": {"electrons": 1.046, "holes": -1.254}, "r2scan_gap_at_one_k_point_ev": 0.677, "largest_force_left_ev_angstrom": 0.136, "structure_from_learned_potential": {"lattice_angstrom": [[9.567, 5.524, 0.0], [-9.567, 5.524, 0.0], [0.0, 0.0, 54.069]], "sites_fractional": [["Ga", 0.0034, 0.5061, 0.5201], ["Ga", 0.1677, 0.832, 0.5182], ["Ga", 0.0012, 0.0033, 0.5189], ["Ga", 0.1742, 0.3387, 0.5226], ["Ga", 0.3346, 0.6693, 0.5182], ["Ga", 0.3325, 0.1657, 0.5211], ["Ga", 0.5035, 0.5028, 0.5183], ["Ga", 0.6723, 0.841, 0.5237], ["Ga", 0.5006, 0.0004, 0.5102], ["Ga", 0.6673, 0.3346, 0.5201], ["Ga", 0.8342, 0.6673, 0.5091], ["Ga", 0.8404, 0.1754, 0.5209], ["N", 0.1676, 0.6676, 0.5066], ["N", 0.3331, 0.0017, 0.5064], ["N", 0.1699, 0.17, 0.508], ["N", 0.3361, 0.5019, 0.5072], ["N", 0.5056, 0.8352, 0.5066], ["N", 0.4998, 0.3316, 0.5082], ["N", 0.6691, 0.6737, 0.5067], ["N", 0.8339, 0.0051, 0.5085], ["N", 0.6701, 0.1698, 0.5072], ["N", 0.8326, 0.4978, 0.5062], ["N", 0.0025, 0.8361, 0.5059], ["N", 0.0069, 0.3397, 0.5085], ["Ga", 0.1665, 0.6661, 0.4708], ["Ga", 0.3311, 0.0009, 0.4699], ["Ga", 0.1676, 0.1684, 0.4718], ["Ga", 0.3322, 0.4987, 0.4713], ["Ga", 0.501, 0.8307, 0.4702], ["Ga", 0.4995, 0.3325, 0.4716], ["Ga", 0.6637, 0.6679, 0.4702], ["Ga", 0.8325, 0.0002, 0.472], ["Ga", 0.6703, 0.1696, 0.4703], ["Ga", 0.8336, 0.4968, 0.4698], ["Ga", 0.0029, 0.8368, 0.4696], ["Ga", 0.0022, 0.3341, 0.472], ["N", 0.0, 0.5, 0.459], ["N", 0.1667, 0.8333, 0.459], ["N", 0.0, 0.0, 0.459], ["N", 0.1667, 0.3333, 0.459], ["N", 0.3333, 0.6667, 0.459], ["N", 0.3333, 0.1667, 0.459], ["N", 0.5, 0.5, 0.459], ["N", 0.6667, 0.8333, 0.459], ["N", 0.5, 0.0, 0.459], ["N", 0.6667, 0.3333, 0.459], ["N", 0.8333, 0.6667, 0.459], ["N", 0.8333, 0.1667, 0.459], ["Ga", 0.0, 0.5, 0.4229], ["Ga", 0.1667, 0.8333, 0.4229], ["Ga", 0.0, 0.0, 0.4229], ["Ga", 0.1667, 0.3333, 0.4229], ["Ga", 0.3333, 0.6667, 0.4229], ["Ga", 0.3333, 0.1667, 0.4229], ["Ga", 0.5, 0.5, 0.4229], ["Ga", 0.6667, 0.8333, 0.4229], ["Ga", 0.5, 0.0, 0.4229], ["Ga", 0.6667, 0.3333, 0.4229], ["Ga", 0.8333, 0.6667, 0.4229], ["Ga", 0.8333, 0.1667, 0.4229], ["N", 0.1667, 0.6667, 0.411], ["N", 0.3333, 1.0, 0.411], ["N", 0.1667, 0.1667, 0.411], ["N", 0.3333, 0.5, 0.411], ["N", 0.5, 0.8333, 0.411], ["N", 0.5, 0.3333, 0.411], ["N", 0.6667, 0.6667, 0.411], ["N", 0.8333, 1.0, 0.411], ["N", 0.6667, 0.1667, 0.411], ["N", 0.8333, 0.5, 0.411], ["N", 0.0, 0.8333, 0.411], ["N", 1.0, 0.3333, 0.411], ["Ga", 0.1667, 0.6667, 0.3748], ["Ga", 0.3333, 1.0, 0.3748], ["Ga", 0.1667, 0.1667, 0.3748], ["Ga", 0.3333, 0.5, 0.3748], ["Ga", 0.5, 0.8333, 0.3748], ["Ga", 0.5, 0.3333, 0.3748], ["Ga", 0.6667, 0.6667, 0.3748], ["Ga", 0.8333, 1.0, 0.3748], ["Ga", 0.6667, 0.1667, 0.3748], ["Ga", 0.8333, 0.5, 0.3748], ["Ga", 0.0, 0.8333, 0.3748], ["Ga", 1.0, 0.3333, 0.3748], ["N", 0.0, 0.5, 0.363], ["N", 0.1667, 0.8333, 0.363], ["N", 0.0, 0.0, 0.363], ["N", 0.1667, 0.3333, 0.363], ["N", 0.3333, 0.6667, 0.363], ["N", 0.3333, 0.1667, 0.363], ["N", 0.5, 0.5, 0.363], ["N", 0.6667, 0.8333, 0.363], ["N", 0.5, 0.0, 0.363], ["N", 0.6667, 0.3333, 0.363], ["N", 0.8333, 0.6667, 0.363], ["N", 0.8333, 0.1667, 0.363], ["Ga", 0.0, 0.5, 0.3268], ["Ga", 0.1667, 0.8333, 0.3268], ["Ga", 0.0, 0.0, 0.3268], ["Ga", 0.1667, 0.3333, 0.3268], ["Ga", 0.3333, 0.6667, 0.3268], ["Ga", 0.3333, 0.1667, 0.3268], ["Ga", 0.5, 0.5, 0.3268], ["Ga", 0.6667, 0.8333, 0.3268], ["Ga", 0.5, 0.0, 0.3268], ["Ga", 0.6667, 0.3333, 0.3268], ["Ga", 0.8333, 0.6667, 0.3268], ["Ga", 0.8333, 0.1667, 0.3268], ["N", 0.1667, 0.6667, 0.3149], ["N", 0.3333, 1.0, 0.3149], ["N", 0.1667, 0.1667, 0.3149], ["N", 0.3333, 0.5, 0.3149], ["N", 0.5, 0.8333, 0.3149], ["N", 0.5, 0.3333, 0.3149], ["N", 0.6667, 0.6667, 0.3149], ["N", 0.8333, 1.0, 0.3149], ["N", 0.6667, 0.1667, 0.3149], ["N", 0.8333, 0.5, 0.3149], ["N", 0.0, 0.8333, 0.3149], ["N", 1.0, 0.3333, 0.3149], ["H", 0.3333, 1.0, 0.2961], ["H", 0.1667, 0.1667, 0.2961], ["H", 0.3333, 0.5, 0.2961], ["H", 0.5, 0.8333, 0.2961], ["H", 0.6667, 0.6667, 0.2961], ["H", 0.6667, 0.1667, 0.2961], ["H", 0.8333, 0.5, 0.2961], ["H", 0.0, 0.8333, 0.2961], ["H", 1.0, 0.3333, 0.2961], ["Ga", 0.0258, 0.4985, 0.9988], ["Ga", 0.1645, 0.8294, 0.9964], ["Ga", 0.0042, 0.0042, 0.9979], ["Ga", 0.1693, 0.3479, 0.9997], ["Ga", 0.3172, 0.6472, 0.0016], ["Ga", 0.3374, 0.179, 0.9982], ["Ga", 0.5061, 0.4998, 0.0108], ["Ga", 0.649, 0.8203, 0.9989], ["Ga", 0.4907, 0.9959, 0.9973], ["Ga", 0.6757, 0.3329, 0.0068], ["Ga", 0.8337, 0.6644, 0.9967], ["Ga", 0.8342, 0.1607, 0.9981], ["N", 0.1655, 0.6719, 0.0133], ["N", 0.3284, 0.0043, 0.0097], ["N", 0.1691, 0.1764, 0.0108], ["N", 0.3398, 0.4974, 0.0148], ["N", 0.4865, 0.8268, 0.0112], ["N", 0.5084, 0.3328, 0.0138], ["N", 0.6728, 0.6678, 0.0127], ["N", 0.8254, 0.9894, 0.0099], ["N", 0.6639, 0.1592, 0.0108], ["N", 0.8461, 0.5007, 0.0094], ["N", 0.9988, 0.832, 0.0097], ["N", 0.9937, 0.3241, 0.0129], ["Ga", 0.1662, 0.6685, 0.0484], ["Ga", 0.3318, 0.9994, 0.0465], ["Ga", 0.1665, 0.1679, 0.0471], ["Ga", 0.3309, 0.4996, 0.0503], ["Ga", 0.4981, 0.8328, 0.0474], ["Ga", 0.4989, 0.3296, 0.0503], ["Ga", 0.6719, 0.6715, 0.049], ["Ga", 0.8332, 0.9989, 0.0467], ["Ga", 0.6665, 0.1624, 0.0481], ["Ga", 0.8384, 0.5035, 0.0477], ["Ga", 0.0013, 0.834, 0.0464], ["Ga", 0.9985, 0.3319, 0.0482], ["N", 0.0, 0.5, 0.0599], ["N", 0.1667, 0.8333, 0.0599], ["N", 0.0, 0.0, 0.0599], ["N", 0.1667, 0.3333, 0.0599], ["N", 0.3333, 0.6667, 0.0599], ["N", 0.3333, 0.1667, 0.0599], ["N", 0.5, 0.5, 0.0599], ["N", 0.6667, 0.8333, 0.0599], ["N", 0.5, 0.0, 0.0599], ["N", 0.6667, 0.3333, 0.0599], ["N", 0.8333, 0.6667, 0.0599], ["N", 0.8333, 0.1667, 0.0599], ["Ga", 0.0, 0.5, 0.0961], ["Ga", 0.1667, 0.8333, 0.0961], ["Ga", 0.0, 0.0, 0.0961], ["Ga", 0.1667, 0.3333, 0.0961], ["Ga", 0.3333, 0.6667, 0.0961], ["Ga", 0.3333, 0.1667, 0.0961], ["Ga", 0.5, 0.5, 0.0961], ["Ga", 0.6667, 0.8333, 0.0961], ["Ga", 0.5, 0.0, 0.0961], ["Ga", 0.6667, 0.3333, 0.0961], ["Ga", 0.8333, 0.6667, 0.0961], ["Ga", 0.8333, 0.1667, 0.0961], ["N", 0.1667, 0.6667, 0.1079], ["N", 0.3333, 1.0, 0.1079], ["N", 0.1667, 0.1667, 0.1079], ["N", 0.3333, 0.5, 0.1079], ["N", 0.5, 0.8333, 0.1079], ["N", 0.5, 0.3333, 0.1079], ["N", 0.6667, 0.6667, 0.1079], ["N", 0.8333, 1.0, 0.1079], ["N", 0.6667, 0.1667, 0.1079], ["N", 0.8333, 0.5, 0.1079], ["N", 0.0, 0.8333, 0.1079], ["N", 1.0, 0.3333, 0.1079], ["Ga", 0.1667, 0.6667, 0.1441], ["Ga", 0.3333, 1.0, 0.1441], ["Ga", 0.1667, 0.1667, 0.1441], ["Ga", 0.3333, 0.5, 0.1441], ["Ga", 0.5, 0.8333, 0.1441], ["Ga", 0.5, 0.3333, 0.1441], ["Ga", 0.6667, 0.6667, 0.1441], ["Ga", 0.8333, 1.0, 0.1441], ["Ga", 0.6667, 0.1667, 0.1441], ["Ga", 0.8333, 0.5, 0.1441], ["Ga", 0.0, 0.8333, 0.1441], ["Ga", 1.0, 0.3333, 0.1441], ["N", 0.0, 0.5, 0.1559], ["N", 0.1667, 0.8333, 0.1559], ["N", 0.0, 0.0, 0.1559], ["N", 0.1667, 0.3333, 0.1559], ["N", 0.3333, 0.6667, 0.1559], ["N", 0.3333, 0.1667, 0.1559], ["N", 0.5, 0.5, 0.1559], ["N", 0.6667, 0.8333, 0.1559], ["N", 0.5, 0.0, 0.1559], ["N", 0.6667, 0.3333, 0.1559], ["N", 0.8333, 0.6667, 0.1559], ["N", 0.8333, 0.1667, 0.1559], ["Ga", 0.0, 0.5, 0.1921], ["Ga", 0.1667, 0.8333, 0.1921], ["Ga", 0.0, 0.0, 0.1921], ["Ga", 0.1667, 0.3333, 0.1921], ["Ga", 0.3333, 0.6667, 0.1921], ["Ga", 0.3333, 0.1667, 0.1921], ["Ga", 0.5, 0.5, 0.1921], ["Ga", 0.6667, 0.8333, 0.1921], ["Ga", 0.5, 0.0, 0.1921], ["Ga", 0.6667, 0.3333, 0.1921], ["Ga", 0.8333, 0.6667, 0.1921], ["Ga", 0.8333, 0.1667, 0.1921], ["N", 0.1667, 0.6667, 0.204], ["N", 0.3333, 1.0, 0.204], ["N", 0.1667, 0.1667, 0.204], ["N", 0.3333, 0.5, 0.204], ["N", 0.5, 0.8333, 0.204], ["N", 0.5, 0.3333, 0.204], ["N", 0.6667, 0.6667, 0.204], ["N", 0.8333, 1.0, 0.204], ["N", 0.6667, 0.1667, 0.204], ["N", 0.8333, 0.5, 0.204], ["N", 0.0, 0.8333, 0.204], ["N", 1.0, 0.3333, 0.204], ["H", 0.3333, 1.0, 0.2228], ["H", 0.1667, 0.1667, 0.2228], ["H", 0.3333, 0.5, 0.2228], ["H", 0.5, 0.8333, 0.2228], ["H", 0.6667, 0.6667, 0.2228], ["H", 0.6667, 0.1667, 0.2228], ["H", 0.8333, 0.5, 0.2228], ["H", 0.0, 0.8333, 0.2228], ["H", 1.0, 0.3333, 0.2228], ["O", 0.0897, 0.3392, 0.7074], ["O", 0.0578, 0.9247, 0.8335], ["O", 0.9412, 0.3376, 0.6485], ["Ba", 0.3177, 0.7916, 0.6565], ["Ba", 0.5053, 0.3495, 0.5827], ["Ba", 0.9604, 0.1213, 0.5878], ["O", 0.7012, 0.3643, 0.7148], ["O", 0.085, 0.6293, 0.633], ["Ba", 0.4435, 0.1701, 0.8256], ["Ba", 0.6246, 0.7427, 0.7442], ["Ba", 0.669, 0.1818, 0.6391], ["O", 0.4821, 0.8444, 0.7066], ["O", 0.4883, 0.5842, 0.9112], ["O", 0.9667, 0.6246, 0.7987], ["O", 0.5295, 0.5247, 0.5517], ["O", 0.1822, 0.1886, 0.906], ["O", 0.5752, 0.2791, 0.8659], ["O", 0.7287, 0.0684, 0.6041], ["O", 0.9089, 0.3966, 0.9174], ["Ba", 0.6261, 0.8234, 0.6176], ["Ba", 0.6702, 0.1014, 0.719], ["O", 0.9019, 0.8149, 0.9045], ["N", 0.6619, 0.8327, 0.5587], ["Ba", 0.027, 0.1812, 0.7463], ["Ba", 0.0536, 0.8555, 0.7103], ["Ba", 0.8323, 0.7085, 0.5705], ["O", 0.3478, 0.6838, 0.5515], ["Ga", 0.3226, 0.989, 0.7695], ["O", 0.7358, 0.0896, 0.6781], ["O", 0.8488, 0.1733, 0.9646], ["O", 0.5949, 0.3921, 0.8041], ["Ba", 0.8094, 0.9106, 0.9412], ["Ba", 0.6861, 0.827, 0.6831], ["Ba", 0.0177, 0.0277, 0.8757], ["Ba", 0.57, 0.0248, 0.5723], ["O", 0.0019, 0.9817, 0.5522], ["N", 0.3293, 0.9885, 0.7357], ["Ga", 0.7286, 0.5512, 0.7139], ["Ba", 0.9445, 0.4561, 0.6894], ["Ba", 0.7629, 0.4973, 0.8384], ["Ba", 0.0606, 0.3522, 0.8128], ["Ga", 0.4113, 0.7745, 0.7848], ["O", 0.5819, 0.7582, 0.9673], ["O", 0.1629, 0.8357, 0.5515], ["O", 0.9724, 0.084, 0.7974], ["Ga", 0.1582, 0.9844, 0.5662], ["N", 0.4161, 0.9453, 0.7937], ["Ba", 0.733, 0.0716, 0.7975], ["Ba", 0.9073, 0.8105, 0.7859], ["O", 0.1765, 0.0431, 0.6778], ["O", 0.8439, 0.6454, 0.6863], ["Ba", 0.7306, 0.4051, 0.7661], ["O", 0.2615, 0.2862, 0.608], ["O", 0.2656, 0.6182, 0.8011], ["O", 0.5465, 0.5285, 0.7086], ["O", 0.789, 0.6297, 0.9639], ["Ba", 0.4582, 0.5231, 0.8118], ["Ba", 0.3758, 0.7606, 0.9456], ["O", 0.1891, 0.0153, 0.7859], ["Ba", 0.2572, 0.0693, 0.6321], ["O", 0.6932, 0.621, 0.609], ["O", 0.0811, 0.4144, 0.5961], ["N", 0.8149, 0.6479, 0.7446], ["Ba", 0.4735, 0.4802, 0.6375], ["Ba", 0.6601, 0.757, 0.8834], ["Ba", 0.3278, 0.5524, 0.7022], ["O", 0.3545, 0.713, 0.7515], ["O", 0.4819, 0.2633, 0.6519], ["O", 0.0803, 0.911, 0.5963], ["Ba", 0.8996, 0.7183, 0.6385], ["Ba", 0.9886, 0.1523, 0.6671], ["Ga", 0.9878, 0.447, 0.6214], ["O", 0.5957, 0.5821, 0.85], ["O", 0.3783, 0.2505, 0.9669], ["O", 0.8287, 0.2524, 0.8325], ["Ba", 0.1752, 0.7801, 0.8226], ["O", 0.4889, 0.9957, 0.9635], ["O", 0.8387, 0.9062, 0.6458], ["O", 0.4018, 0.5803, 0.5938], ["O", 0.5844, 0.7844, 0.7895], ["O", 0.1703, 0.6933, 0.7103], ["O", 0.6772, 0.3301, 0.554], ["O", 0.917, 0.3086, 0.7682], ["O", 0.0317, 0.0262, 0.9647], ["Ba", 0.4255, 0.2361, 0.6963], ["O", 0.3288, 0.1336, 0.5551], ["O", 0.1937, 0.3312, 0.5559], ["O", 0.9804, 0.5267, 0.5531], ["O", 0.8375, 0.2016, 0.5546], ["Ba", 0.0641, 0.31, 0.9357], ["Ga", 0.4936, 0.6634, 0.5642], ["Ba", 0.9536, 0.6436, 0.931], ["Ba", 0.6814, 0.1819, 0.9368], ["Ba", 0.0829, 0.5753, 0.7598], ["Ga", 0.2393, 0.4094, 0.5874], ["O", 0.4539, 0.6721, 0.6588], ["Ba", 0.773, 0.2357, 0.877], ["Ga", 0.3384, 0.8275, 0.7261], ["O", 0.4086, 0.9351, 0.6177], ["O", 0.7378, 0.0299, 0.9058], ["Ga", 0.8512, 0.3656, 0.5686], ["O", 0.8134, 0.9794, 0.7317], ["O", 0.8277, 0.4012, 0.6012], ["O", 0.164, 0.7963, 0.9628], ["Ba", 0.2279, 0.0487, 0.9401], ["Ba", 0.1984, 0.704, 0.5869], ["N", 0.1836, 0.5016, 0.976], ["Ba", 0.4039, 0.3636, 0.8784], ["Ba", 0.5262, 0.5124, 0.9508], ["N", 0.2469, 0.2567, 0.8309], ["Ga", 0.1241, 0.0896, 0.8144]]}, "structure_after_r2scan": {"lattice_angstrom": [[9.567, 5.524, 0.0], [-9.567, 5.524, 0.0], [0.0, 0.0, 54.069]], "sites_fractional": [["Ga", 0.0022, 0.5048, 0.5204], ["Ga", 0.1669, 0.8313, 0.5188], ["Ga", 0.0005, 0.0036, 0.5187], ["Ga", 0.1723, 0.3381, 0.5227], ["Ga", 0.3338, 0.6692, 0.5185], ["Ga", 0.3316, 0.1655, 0.5216], ["Ga", 0.5015, 0.5011, 0.519], ["Ga", 0.6712, 0.8394, 0.524], ["Ga", 0.4999, 1.0, 0.5111], ["Ga", 0.6654, 0.3336, 0.52], ["Ga", 0.8341, 0.6672, 0.5103], ["Ga", 0.8386, 0.1741, 0.5209], ["N", 0.1664, 0.6669, 0.5067], ["N", 0.3322, 0.0012, 0.5066], ["N", 0.1696, 0.1704, 0.508], ["N", 0.335, 0.5016, 0.5074], ["N", 0.5049, 0.8349, 0.5066], ["N", 0.4983, 0.3311, 0.5081], ["N", 0.6679, 0.6717, 0.5069], ["N", 0.8326, 0.0041, 0.5084], ["N", 0.6692, 0.1694, 0.5071], ["N", 0.8318, 0.4976, 0.5064], ["N", 0.0023, 0.8358, 0.506], ["N", 0.0051, 0.3386, 0.5084], ["Ga", 0.1663, 0.6661, 0.4711], ["Ga", 0.3312, 0.0009, 0.4704], ["Ga", 0.1677, 0.1687, 0.472], ["Ga", 0.3321, 0.4987, 0.4716], ["Ga", 0.5009, 0.8311, 0.4706], ["Ga", 0.4991, 0.3324, 0.4718], ["Ga", 0.6639, 0.6677, 0.4706], ["Ga", 0.8322, 0.0002, 0.4721], ["Ga", 0.6698, 0.1692, 0.4705], ["Ga", 0.8336, 0.4973, 0.4702], ["Ga", 0.0025, 0.8363, 0.47], ["Ga", 0.002, 0.3341, 0.4722], ["N", 0.0, 0.5, 0.459], ["N", 0.1667, 0.8333, 0.459], ["N", 0.0, 0.0, 0.459], ["N", 0.1667, 0.3333, 0.459], ["N", 0.3333, 0.6667, 0.459], ["N", 0.3333, 0.1667, 0.459], ["N", 0.5, 0.5, 0.459], ["N", 0.6667, 0.8333, 0.459], ["N", 0.5, 0.0, 0.459], ["N", 0.6667, 0.3333, 0.459], ["N", 0.8333, 0.6667, 0.459], ["N", 0.8333, 0.1667, 0.459], ["Ga", 0.0, 0.5, 0.4229], ["Ga", 0.1667, 0.8333, 0.4229], ["Ga", 0.0, 0.0, 0.4229], ["Ga", 0.1667, 0.3333, 0.4229], ["Ga", 0.3333, 0.6667, 0.4229], ["Ga", 0.3333, 0.1667, 0.4229], ["Ga", 0.5, 0.5, 0.4229], ["Ga", 0.6667, 0.8333, 0.4229], ["Ga", 0.5, 0.0, 0.4229], ["Ga", 0.6667, 0.3333, 0.4229], ["Ga", 0.8333, 0.6667, 0.4229], ["Ga", 0.8333, 0.1667, 0.4229], ["N", 0.1667, 0.6667, 0.411], ["N", 0.3333, 1.0, 0.411], ["N", 0.1667, 0.1667, 0.411], ["N", 0.3333, 0.5, 0.411], ["N", 0.5, 0.8333, 0.411], ["N", 0.5, 0.3333, 0.411], ["N", 0.6667, 0.6667, 0.411], ["N", 0.8333, 1.0, 0.411], ["N", 0.6667, 0.1667, 0.411], ["N", 0.8333, 0.5, 0.411], ["N", 0.0, 0.8333, 0.411], ["N", 1.0, 0.3333, 0.411], ["Ga", 0.1667, 0.6667, 0.3748], ["Ga", 0.3333, 1.0, 0.3748], ["Ga", 0.1667, 0.1667, 0.3748], ["Ga", 0.3333, 0.5, 0.3748], ["Ga", 0.5, 0.8333, 0.3748], ["Ga", 0.5, 0.3333, 0.3748], ["Ga", 0.6667, 0.6667, 0.3748], ["Ga", 0.8333, 1.0, 0.3748], ["Ga", 0.6667, 0.1667, 0.3748], ["Ga", 0.8333, 0.5, 0.3748], ["Ga", 0.0, 0.8333, 0.3748], ["Ga", 1.0, 0.3333, 0.3748], ["N", 0.0, 0.5, 0.363], ["N", 0.1667, 0.8333, 0.363], ["N", 0.0, 0.0, 0.363], ["N", 0.1667, 0.3333, 0.363], ["N", 0.3333, 0.6667, 0.363], ["N", 0.3333, 0.1667, 0.363], ["N", 0.5, 0.5, 0.363], ["N", 0.6667, 0.8333, 0.363], ["N", 0.5, 0.0, 0.363], ["N", 0.6667, 0.3333, 0.363], ["N", 0.8333, 0.6667, 0.363], ["N", 0.8333, 0.1667, 0.363], ["Ga", 0.0, 0.5, 0.3268], ["Ga", 0.1667, 0.8333, 0.3268], ["Ga", 0.0, 0.0, 0.3268], ["Ga", 0.1667, 0.3333, 0.3268], ["Ga", 0.3333, 0.6667, 0.3268], ["Ga", 0.3333, 0.1667, 0.3268], ["Ga", 0.5, 0.5, 0.3268], ["Ga", 0.6667, 0.8333, 0.3268], ["Ga", 0.5, 0.0, 0.3268], ["Ga", 0.6667, 0.3333, 0.3268], ["Ga", 0.8333, 0.6667, 0.3268], ["Ga", 0.8333, 0.1667, 0.3268], ["N", 0.1667, 0.6667, 0.3149], ["N", 0.3333, 1.0, 0.3149], ["N", 0.1667, 0.1667, 0.3149], ["N", 0.3333, 0.5, 0.3149], ["N", 0.5, 0.8333, 0.3149], ["N", 0.5, 0.3333, 0.3149], ["N", 0.6667, 0.6667, 0.3149], ["N", 0.8333, 1.0, 0.3149], ["N", 0.6667, 0.1667, 0.3149], ["N", 0.8333, 0.5, 0.3149], ["N", 0.0, 0.8333, 0.3149], ["N", 1.0, 0.3333, 0.3149], ["H", 0.3333, 1.0, 0.2961], ["H", 0.1667, 0.1667, 0.2961], ["H", 0.3333, 0.5, 0.2961], ["H", 0.5, 0.8333, 0.2961], ["H", 0.6667, 0.6667, 0.2961], ["H", 0.6667, 0.1667, 0.2961], ["H", 0.8333, 0.5, 0.2961], ["H", 0.0, 0.8333, 0.2961], ["H", 1.0, 0.3333, 0.2961], ["Ga", 0.0259, 0.4995, 0.9987], ["Ga", 0.162, 0.8305, 0.9959], ["Ga", 0.9998, 0.001, 0.998], ["Ga", 0.1679, 0.3483, 0.9991], ["Ga", 0.3167, 0.6482, 0.0007], ["Ga", 0.3367, 0.1785, 0.9978], ["Ga", 0.506, 0.5006, 0.0099], ["Ga", 0.6493, 0.8212, 0.9986], ["Ga", 0.4901, 0.9957, 0.9982], ["Ga", 0.6753, 0.3352, 0.0065], ["Ga", 0.8303, 0.6599, 0.997], ["Ga", 0.8349, 0.1654, 0.9978], ["N", 0.1664, 0.6742, 0.013], ["N", 0.3266, 0.0044, 0.01], ["N", 0.1674, 0.1751, 0.0103], ["N", 0.3393, 0.4976, 0.0144], ["N", 0.4865, 0.8259, 0.0112], ["N", 0.5069, 0.3332, 0.0136], ["N", 0.672, 0.6686, 0.0128], ["N", 0.8242, 0.9922, 0.0098], ["N", 0.6641, 0.1616, 0.0111], ["N", 0.8469, 0.5006, 0.0104], ["N", 0.9956, 0.8299, 0.0099], ["N", 0.9948, 0.3255, 0.0131], ["Ga", 0.1663, 0.6689, 0.0481], ["Ga", 0.331, 0.9993, 0.0464], ["Ga", 0.1663, 0.1681, 0.0467], ["Ga", 0.331, 0.4997, 0.0498], ["Ga", 0.4978, 0.8323, 0.0472], ["Ga", 0.4988, 0.3299, 0.0499], ["Ga", 0.6716, 0.6714, 0.0488], ["Ga", 0.8326, 0.9992, 0.0465], ["Ga", 0.6666, 0.1631, 0.0479], ["Ga", 0.8387, 0.5034, 0.0476], ["Ga", 0.0007, 0.8335, 0.0463], ["Ga", 0.9987, 0.3322, 0.0482], ["N", 0.0, 0.5, 0.0599], ["N", 0.1667, 0.8333, 0.0599], ["N", 0.0, 0.0, 0.0599], ["N", 0.1667, 0.3333, 0.0599], ["N", 0.3333, 0.6667, 0.0599], ["N", 0.3333, 0.1667, 0.0599], ["N", 0.5, 0.5, 0.0599], ["N", 0.6667, 0.8333, 0.0599], ["N", 0.5, 0.0, 0.0599], ["N", 0.6667, 0.3333, 0.0599], ["N", 0.8333, 0.6667, 0.0599], ["N", 0.8333, 0.1667, 0.0599], ["Ga", 0.0, 0.5, 0.0961], ["Ga", 0.1667, 0.8333, 0.0961], ["Ga", 0.0, 0.0, 0.0961], ["Ga", 0.1667, 0.3333, 0.0961], ["Ga", 0.3333, 0.6667, 0.0961], ["Ga", 0.3333, 0.1667, 0.0961], ["Ga", 0.5, 0.5, 0.0961], ["Ga", 0.6667, 0.8333, 0.0961], ["Ga", 0.5, 0.0, 0.0961], ["Ga", 0.6667, 0.3333, 0.0961], ["Ga", 0.8333, 0.6667, 0.0961], ["Ga", 0.8333, 0.1667, 0.0961], ["N", 0.1667, 0.6667, 0.1079], ["N", 0.3333, 1.0, 0.1079], ["N", 0.1667, 0.1667, 0.1079], ["N", 0.3333, 0.5, 0.1079], ["N", 0.5, 0.8333, 0.1079], ["N", 0.5, 0.3333, 0.1079], ["N", 0.6667, 0.6667, 0.1079], ["N", 0.8333, 1.0, 0.1079], ["N", 0.6667, 0.1667, 0.1079], ["N", 0.8333, 0.5, 0.1079], ["N", 0.0, 0.8333, 0.1079], ["N", 1.0, 0.3333, 0.1079], ["Ga", 0.1667, 0.6667, 0.1441], ["Ga", 0.3333, 1.0, 0.1441], ["Ga", 0.1667, 0.1667, 0.1441], ["Ga", 0.3333, 0.5, 0.1441], ["Ga", 0.5, 0.8333, 0.1441], ["Ga", 0.5, 0.3333, 0.1441], ["Ga", 0.6667, 0.6667, 0.1441], ["Ga", 0.8333, 1.0, 0.1441], ["Ga", 0.6667, 0.1667, 0.1441], ["Ga", 0.8333, 0.5, 0.1441], ["Ga", 0.0, 0.8333, 0.1441], ["Ga", 1.0, 0.3333, 0.1441], ["N", 0.0, 0.5, 0.1559], ["N", 0.1667, 0.8333, 0.1559], ["N", 0.0, 0.0, 0.1559], ["N", 0.1667, 0.3333, 0.1559], ["N", 0.3333, 0.6667, 0.1559], ["N", 0.3333, 0.1667, 0.1559], ["N", 0.5, 0.5, 0.1559], ["N", 0.6667, 0.8333, 0.1559], ["N", 0.5, 0.0, 0.1559], ["N", 0.6667, 0.3333, 0.1559], ["N", 0.8333, 0.6667, 0.1559], ["N", 0.8333, 0.1667, 0.1559], ["Ga", 0.0, 0.5, 0.1921], ["Ga", 0.1667, 0.8333, 0.1921], ["Ga", 0.0, 0.0, 0.1921], ["Ga", 0.1667, 0.3333, 0.1921], ["Ga", 0.3333, 0.6667, 0.1921], ["Ga", 0.3333, 0.1667, 0.1921], ["Ga", 0.5, 0.5, 0.1921], ["Ga", 0.6667, 0.8333, 0.1921], ["Ga", 0.5, 0.0, 0.1921], ["Ga", 0.6667, 0.3333, 0.1921], ["Ga", 0.8333, 0.6667, 0.1921], ["Ga", 0.8333, 0.1667, 0.1921], ["N", 0.1667, 0.6667, 0.204], ["N", 0.3333, 1.0, 0.204], ["N", 0.1667, 0.1667, 0.204], ["N", 0.3333, 0.5, 0.204], ["N", 0.5, 0.8333, 0.204], ["N", 0.5, 0.3333, 0.204], ["N", 0.6667, 0.6667, 0.204], ["N", 0.8333, 1.0, 0.204], ["N", 0.6667, 0.1667, 0.204], ["N", 0.8333, 0.5, 0.204], ["N", 0.0, 0.8333, 0.204], ["N", 1.0, 0.3333, 0.204], ["H", 0.3333, 1.0, 0.2228], ["H", 0.1667, 0.1667, 0.2228], ["H", 0.3333, 0.5, 0.2228], ["H", 0.5, 0.8333, 0.2228], ["H", 0.6667, 0.6667, 0.2228], ["H", 0.6667, 0.1667, 0.2228], ["H", 0.8333, 0.5, 0.2228], ["H", 0.0, 0.8333, 0.2228], ["H", 1.0, 0.3333, 0.2228], ["O", 0.0527, 0.3022, 0.7073], ["O", 0.9977, 0.898, 0.8346], ["O", 0.9183, 0.3303, 0.6494], ["Ba", 0.2899, 0.7827, 0.6585], ["Ba", 0.5143, 0.3529, 0.5851], ["Ba", 0.9554, 0.1185, 0.5876], ["O", 0.6597, 0.339, 0.7178], ["O", 0.0684, 0.6231, 0.6317], ["Ba", 0.4123, 0.1591, 0.827], ["Ba", 0.571, 0.7119, 0.7471], ["Ba", 0.6482, 0.1658, 0.6407], ["O", 0.4469, 0.8175, 0.71], ["O", 0.412, 0.5875, 0.9152], ["O", 0.9183, 0.6099, 0.8002], ["O", 0.5216, 0.5183, 0.5524], ["O", 0.1262, 0.1746, 0.9075], ["O", 0.5355, 0.2856, 0.8675], ["O", 0.7231, 0.0583, 0.6056], ["O", 0.8849, 0.4088, 0.9161], ["Ba", 0.6072, 0.8115, 0.6201], ["Ba", 0.6279, 0.0775, 0.7224], ["O", 0.8311, 0.8006, 0.9043], ["N", 0.6607, 0.8289, 0.5588], ["Ba", 0.9849, 0.1671, 0.7501], ["Ba", 0.025, 0.8261, 0.71], ["Ba", 0.8311, 0.7104, 0.5729], ["O", 0.3491, 0.6889, 0.5516], ["Ga", 0.2826, 0.9639, 0.7717], ["O", 0.7101, 0.0749, 0.681], ["O", 0.8508, 0.1931, 0.9644], ["O", 0.5563, 0.392, 0.808], ["Ba", 0.7959, 0.9434, 0.9402], ["Ba", 0.649, 0.7999, 0.6868], ["Ba", 0.9698, 0.0146, 0.8734], ["Ba", 0.5664, 0.0175, 0.5735], ["O", 0.0008, 0.9834, 0.5518], ["N", 0.2812, 0.9547, 0.7378], ["Ga", 0.6886, 0.5265, 0.7153], ["Ba", 0.903, 0.4251, 0.6926], ["Ba", 0.7112, 0.5163, 0.8432], ["Ba", 0.0022, 0.3197, 0.8167], ["Ga", 0.3624, 0.7479, 0.7879], ["O", 0.5868, 0.7611, 0.9668], ["O", 0.1607, 0.8349, 0.552], ["O", 0.9442, 0.0743, 0.798], ["Ga", 0.1555, 0.9848, 0.5662], ["N", 0.3748, 0.9213, 0.7963], ["Ba", 0.6854, 0.0272, 0.7977], ["Ba", 0.87, 0.8005, 0.7845], ["O", 0.1675, 0.9898, 0.6751], ["O", 0.8061, 0.6123, 0.6873], ["Ba", 0.6948, 0.3989, 0.7704], ["O", 0.2641, 0.2866, 0.6075], ["O", 0.2127, 0.595, 0.8042], ["O", 0.5062, 0.5011, 0.7084], ["O", 0.7687, 0.5977, 0.9656], ["Ba", 0.3981, 0.4999, 0.8143], ["Ba", 0.3769, 0.7738, 0.9431], ["O", 0.1571, 0.9991, 0.7891], ["Ba", 0.25, 0.0589, 0.6309], ["O", 0.6821, 0.6135, 0.61], ["O", 0.0735, 0.4055, 0.5976], ["N", 0.7741, 0.632, 0.745], ["Ba", 0.4594, 0.4706, 0.6398], ["Ba", 0.5919, 0.7569, 0.8859], ["Ba", 0.2861, 0.5241, 0.7027], ["O", 0.3083, 0.6843, 0.7545], ["O", 0.4683, 0.2543, 0.6524], ["O", 0.0701, 0.913, 0.5959], ["Ba", 0.8834, 0.7065, 0.6423], ["Ba", 0.9526, 0.1353, 0.6675], ["Ga", 0.9725, 0.4375, 0.6218], ["O", 0.5288, 0.575, 0.8537], ["O", 0.377, 0.2499, 0.9662], ["O", 0.7744, 0.1788, 0.8372], ["Ba", 0.1262, 0.7644, 0.8244], ["O", 0.4914, 0.9998, 0.965], ["O", 0.8055, 0.8803, 0.6506], ["O", 0.3932, 0.5815, 0.5939], ["O", 0.5312, 0.749, 0.7923], ["O", 0.1354, 0.6629, 0.711], ["O", 0.6726, 0.3273, 0.5537], ["O", 0.8812, 0.2988, 0.7717], ["O", 0.0146, 0.0125, 0.9648], ["Ba", 0.398, 0.2124, 0.6971], ["O", 0.3265, 0.1349, 0.5555], ["O", 0.1815, 0.3326, 0.5561], ["O", 0.9774, 0.5225, 0.5533], ["O", 0.8318, 0.197, 0.5546], ["Ba", 0.0627, 0.3451, 0.9331], ["Ga", 0.4905, 0.6609, 0.5646], ["Ba", 0.9297, 0.6542, 0.9303], ["Ba", 0.663, 0.2061, 0.9412], ["Ba", 0.0409, 0.558, 0.7633], ["Ga", 0.2348, 0.4069, 0.5878], ["O", 0.4278, 0.66, 0.6604], ["Ba", 0.7182, 0.2191, 0.8789], ["Ga", 0.2979, 0.7976, 0.7285], ["O", 0.3991, 0.9257, 0.618], ["O", 0.6495, 0.0145, 0.91], ["Ga", 0.8453, 0.3612, 0.5685], ["O", 0.754, 0.9634, 0.744], ["O", 0.8138, 0.3884, 0.6008], ["O", 0.1532, 0.8025, 0.9621], ["Ba", 0.2083, 0.0535, 0.9392], ["Ba", 0.1955, 0.6992, 0.5879], ["N", 0.1815, 0.5029, 0.9759], ["Ba", 0.3456, 0.3498, 0.8788], ["Ba", 0.5124, 0.5164, 0.9491], ["N", 0.203, 0.2248, 0.8359], ["Ga", 0.0853, 0.0687, 0.8162]]}, "definitions": "The barrier for holes is the channel's valence edge less the insulator's, and that for electrons is the insulator's conduction edge less the channel's. By our own rule, the glass's valence edge passes over one filled level for every 20 anions, which in oxides usually puts it 0.2 to 0.7 eV under the highest, and with nitrogen can put it further. Its conduction edge passes over up to as many empty levels that are spread over fewer than ten atoms.", "run_times": ["r²SCAN and HSE06 on the channel's crystal (4 atoms): 11 s on 16 vCPUs (Intel Xeon).", "melt, quench and vibrations of the glass with PET-MAD, 6 runs (94 atoms): 1,491 to 1,587 s each on 4 vCPUs (AMD EPYC).", "r²SCAN relaxation of the glass in the DFT code, 6 runs (94 atoms): 520 to 1,796 s each on 16 vCPUs (Intel Xeon).", "levels of the glass in the DFT code, once with HSE06 and twice with dielectric-dependent PBE0, 6 runs (94 atoms): 467 to 1,024 s each on 16 vCPUs (Intel Xeon).", "melt and quench of the insulator on the channel with PET-MAD, 10 runs (279 atoms): 1,091 to 1,569 s each on 16 vCPUs (AMD EPYC).", "r²SCAN relaxation of the stack in the DFT code, 10 runs (369 atoms): 704 to 2,047 s each on 16 vCPUs (AMD EPYC, Intel Xeon)."]}